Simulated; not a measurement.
{"formula": "Al2Ti5N3", "space_group": "R-3m", "property": "surface energy and work function", "of": {"face": "(0 0 0 1)", "terminations": ["Ti, with N at 1.17 Å and Ti at 2.33 Å beneath it as cut", "Al, with Ti at 2.23 Å, N at 3.37 Å and Ti at 4.61 Å beneath it as cut"]}, "method": {"name": "r²SCAN on a slab", "program": "dft", "known_error": "In our r²SCAN tests, work functions were 0.2 eV too low on average and up to 0.7 (37 faces of 16 crystals), and five elements' mean surface energies within 21% of measurement; compounds' are untested."}, "notes": ["The surface stress is rough: in our test on one face of a metal, it went from 0.8 to 1.9 N/m with the mesh and the thickness.", "The cut breaks 39.0 Al–Ti (2.83 Å) bonds per nm², for the two new faces together.", "The slab's two sides differ, so its energy and stress are their means, and any pair of numbers is in the order of the terminations.", "The slab is bare and stoichiometric. A learned potential (PET-OMat) chose its cut and starting positions, from which r²SCAN relaxed it, with its middle held. A reconstruction may have been missed, and no other thickness was tried."], "structure": {"cell": {"a": 2.98, "c": 48.135}, "sites": [["Al", "6c", 0, 0, 0.0959], ["Ti", "3a", 0, 0, 0], ["Ti", "6c", 0, 0, 0.1909], ["Ti", "6c", 0, 0, 0.2837], ["N", "3b", 0, 0, 0.5], ["N", "6c", 0, 0, 0.3592]], "relaxed_in": "r²SCAN", "starting_structure": "a calculated one, made by putting other elements into a structure from the Materials Project or the Crystallography Open Database and relaxing it with the learned potential PET-OMat", "slab": {"atoms": 10, "thickness_A": 16.0, "surface_cell": {"a": 2.98, "b": 2.98, "gamma": 120.0}}}, "values": {"mean_surface_energy_J_per_m2": 2.37, "work_function_eV": [4.77, 4.11], "mean_tensile_surface_stress_averaged_over_directions_N_per_m": 1.8, "outer_atoms_move_out_from_slab_middle_A": [{"Ti": -0.03}, {"Al": 0.0}]}, "ground_state": {"method": "r²SCAN", "program": "dft", "energy_above_hull_meV_per_atom": 9, "magnetic_order": "none"}, "notes_on_the_results": {"notes": ["Another cut of this face gives 2.44 J/m², as the mean of its two sides."]}, "run_times": {"this_property": ["The learned potential PET-OMat, first guess at the structure, which DFT may not use (10 atoms): 8 s on 4 vCPUs (AMD EPYC).", "The learned potential PET-OMat, screening and relaxations of candidate slabs, 3 runs (at most 112 atoms): from 42 s (1 face) to 5.3 min (14 faces) on 16 vCPUs (AMD EPYC), summing to 8.7 min.", "r²SCAN relaxation in a fixed cell, 2 runs (40 atoms, 39 k-points, cell with vacuum, 5 steps): 4 to 6 s each on one H100 GPU.", "r²SCAN relaxation in a fixed cell, 2 runs (10 atoms, 169 k-points, cell with vacuum): 8 s (4 steps) and 10 s (5 steps) on 16 vCPUs (AMD EPYC).", "r²SCAN single point, 5 runs: from 20 s (10 atoms, 361 k-points, cell with vacuum) to 12 min (40 atoms, 76 k-points, cell with vacuum) on 4 vCPUs, summing to 20 min.", "r²SCAN single point (10 atoms, 1,976 k-points): 33 s on 16 vCPUs (AMD EPYC).", "r²SCAN single point (10 atoms, 1,805 k-points): 30 s on 4 vCPUs (AMD EPYC 9R45).", "Together these used 3.9 vCPU-hours and 10 s of an H100.", "These runs were for 4 cuts of its faces together."]}}